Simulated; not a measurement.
{"formula": "ZnCrTiS4", "space_group": "Imma", "property": "phonon spectrum", "method": {"name": "harmonic phonons by finite displacements in r²SCAN", "program": "The DFT code for the forces and phonopy 4.13 for the interpolation, with our own scripts for the force constants and sums", "known_error": "In our tests on crystals that r²SCAN makes magnetic metals, the highest optical frequency at Γ, without any longitudinal shift, was typically 4% from the measured one and at worst 19% (12 crystals), but it gave a stable ferromagnet (hcp Co) a large imaginary mode in two programs."}, "notes": ["The force constants are from frozen waves at 6 distinct wavevectors, on a superlattice that is at least 14 Å across.", "Its magnetic state has less symmetry than its space group, as has any distortion that comes with it, which can split modes, and where it makes two kinds of one named point, the softer is listed.", "The electrons are smeared by 0.15 eV, which weakens any anomaly that comes from the Fermi surface.", "The sums over the modes are given whether or not the crystal survives to each temperature, and leave out anharmonicity, thermal expansion, the electrons' part and the spins' part.", "The k-points can move a metal's low modes far: in our tests a denser mesh raised one by half in one metal, and made a large imaginary one real in another.", "An instability that the Fermi surface causes between the calculated wavevectors could be missed, as could a weak one to a uniform strain.", "The Debye temperature is that of a Debye spectrum with the same mean frequency, and can lie far from the usual one, which rests on the sound waves.", "The dispersion's lines are in the reciprocal axes of the conventional cell, and run from Γ up to the wave that doubles the primitive cell. A point with * is interpolated, which is least sure for the lowest branches, and can make a real mode imaginary. The moments make some equivalent directions unlike. Each line is only one of those, and its indices don't say which.", "Wavevectors q are in the reciprocal axes of the conventional cell.", "The remaining notes are on the crystal's structure and ground state.", "r²SCAN can choose the wrong magnetic order, or give one to a crystal that really has none."], "caution": "Some of these results are doubtful; see the notes after them.", "values": {"has_imaginary_modes": false, "highest_frequency_cm-1": 407, "optical_frequencies_at_gamma_cm-1": [104, 111, 115, 121, 128, 131, 132, 134, 134, 166, 180, 225, 229, 231, 233, 238, 240, 242, 245, 255, 264, 277, 278, 281, 281, 284, 286, 294, 297, 300, 300, 339, 344, 351, 365, 374, 384, 391, 392], "frequencies_at_zone_boundary_cm-1": {"q = (1/2, 0, 1/2)": [62, 76, 87, 89, 94, 106, 120, 128, 128, 155, 159, 165, 169, 179, 181, 215, 216, 241, 242, 242, 246, 259, 262, 267, 268, 273, 274, 282, 284, 286, 288, 298, 303, 306, 341, 348, 353, 353, 364, 369, 384, 397], "q = (0, 0, 1)": [63, 80, 80, 97, 106, 111, 119, 124, 140, 158, 160, 166, 168, 171, 190, 196, 208, 231, 238, 240, 251, 267, 267, 270, 270, 275, 278, 284, 287, 287, 290, 294, 307, 314, 335, 349, 352, 356, 366, 374, 381, 383], "q = (1/2, 1/2, 0)": [71, 84, 101, 106, 109, 117, 120, 122, 152, 153, 166, 168, 171, 171, 192, 194, 200, 205, 238, 242, 259, 264, 268, 270, 273, 275, 278, 279, 287, 287, 292, 293, 312, 314, 338, 339, 354, 361, 369, 371, 378, 379], "q = (0, 1/2, 1/2)": [72, 74, 75, 91, 102, 111, 114, 125, 140, 147, 163, 167, 172, 177, 185, 204, 212, 238, 239, 242, 246, 255, 265, 268, 268, 275, 282, 285, 289, 291, 293, 294, 306, 318, 339, 346, 351, 356, 363, 371, 378, 407]}, "dispersion_cm-1": {"(ζ, 0, 0)": {"ζ = 0": [0, 0, 0, 104, 111, 115, 121, 128, 131, 132, 133, 134, 166, 180, 225, 229, 231, 233, 238, 240, 242, 245, 255, 264, 277, 278, 281, 281, 284, 286, 294, 297, 300, 300, 339, 344, 351, 365, 374, 384, 391, 392], "ζ = 1/2*": [60, 71, 91, 101, 105, 114, 117, 125, 131, 134, 152, 168, 171, 185, 194, 207, 211, 235, 241, 243, 249, 256, 266, 271, 274, 275, 279, 279, 285, 287, 289, 292, 298, 305, 341, 345, 353, 357, 369, 370, 382, 390], "ζ = 1": [63, 80, 80, 97, 106, 111, 119, 124, 140, 158, 160, 166, 168, 171, 190, 196, 208, 231, 238, 240, 251, 267, 267, 270, 270, 275, 278, 284, 287, 287, 290, 294, 307, 314, 335, 349, 352, 356, 366, 374, 381, 383]}, "(0, ζ, 0)": {"ζ = 0": [0, 0, 0, 104, 111, 115, 121, 128, 131, 132, 133, 134, 166, 180, 225, 229, 231, 233, 238, 240, 242, 245, 255, 264, 277, 278, 281, 281, 284, 286, 294, 297, 300, 300, 339, 344, 351, 365, 374, 384, 391, 392], "ζ = 1/2*": [56, 66, 90, 102, 108, 111, 120, 130, 132, 136, 139, 171, 177, 177, 194, 202, 210, 229, 239, 241, 251, 258, 260, 264, 268, 281, 283, 285, 289, 290, 293, 293, 310, 316, 340, 342, 352, 355, 368, 371, 378, 402], "ζ = 1": [63, 80, 80, 97, 106, 111, 119, 124, 140, 158, 160, 166, 168, 171, 190, 196, 208, 231, 238, 240, 251, 267, 267, 270, 270, 275, 278, 284, 287, 287, 290, 294, 307, 314, 335, 349, 352, 356, 366, 374, 381, 383]}, "(0, 0, ζ)": {"ζ = 0": [0, 0, 0, 104, 111, 115, 121, 128, 131, 132, 133, 134, 166, 180, 225, 229, 231, 233, 238, 240, 242, 245, 255, 264, 277, 278, 281, 281, 284, 286, 294, 297, 300, 300, 339, 344, 351, 365, 374, 384, 391, 392], "ζ = 1/2*": [50, 56, 95, 99, 104, 109, 113, 122, 126, 138, 144, 154, 163, 189, 210, 215, 226, 234, 239, 241, 247, 250, 257, 264, 278, 280, 283, 285, 287, 290, 292, 294, 295, 306, 337, 350, 350, 360, 366, 381, 387, 391], "ζ = 1": [63, 80, 80, 97, 106, 111, 119, 124, 140, 158, 160, 166, 168, 171, 190, 196, 208, 231, 238, 240, 251, 267, 267, 270, 270, 275, 278, 284, 287, 287, 290, 294, 307, 314, 335, 349, 352, 356, 366, 374, 381, 383]}}, "density_of_states": {"bin_width_cm-1": 25, "percent_of_modes": [0, 1, 2, 5, 11, 5, 6, 5, 5, 8, 11, 17, 4, 5, 8, 5, 0]}, "mean_frequency_cm-1": 235, "mean_frequency_by_element_cm-1": {"Zn": 149, "Cr": 221, "Ti": 207, "S": 268}, "debye_temperature_of_the_mean_frequency_K": 452, "widest_gap_cm-1": 17, "branch_groups": [{"branches": 34, "range_cm-1": [0, 318], "kinetic_energy_percent": {"S": 51, "Zn": 17, "Cr": 16, "Ti": 16}}, {"branches": 8, "range_cm-1": [335, 407], "kinetic_energy_percent": {"S": 83}}], "zero_point_energy_meV_per_atom": 43.8, "vibrational_free_energy_meV_per_atom": {"50 K": 44, "100 K": 41, "200 K": 29, "298 K": 7, "600 K": -102, "1000 K": -305}, "vibrational_entropy_J_per_K_mol_atoms": {"50 K": 1.6, "100 K": 6.6, "200 K": 17.4, "298 K": 25.8, "600 K": 42.1, "1000 K": 54.6}, "isochoric_heat_capacity_J_per_K_mol_atoms": {"50 K": 3.9, "100 K": 11.2, "200 K": 19.4, "298 K": 22.1, "600 K": 24.2, "1000 K": 24.7}, "isochoric_specific_heat_at_298_K_J_per_g_K": 0.528, "mean_on_site_force_constant_N_per_m": {"Zn": 106, "Cr": 172, "Ti": 143, "S": 148}, "rms_displacement_along_one_axis_at_298_K_Å": {"Zn": 0.095, "Cr": 0.081, "Ti": 0.089, "S": 0.085}, "rms_displacement_along_one_axis_at_0_K_Å": {"Zn": 0.046, "Cr": 0.043, "Ti": 0.046, "S": 0.049}, "rms_displacement_by_axis_at_298_K_Å": {"Zn": {"a": 0.097, "b": 0.093, "c": 0.096}, "Cr": {"a": 0.082, "b": 0.078, "c": 0.084}, "Ti": {"a": 0.088, "b": 0.09, "c": 0.09}, "S": {"a": 0.084, "b": 0.084, "c": 0.086}}}, "structure": {"cell": {"a": 7.081, "b": 7.216, "c": 10.08}, "sites": [["Zn", "4e", 0, 0.25, 0.6279], ["Cr", "4a", 0, 0, 0], ["Ti", "4c", 0.25, 0.25, 0.25], ["S", "8h", 0, 0.012, 0.2405], ["S", "8i", 0.2301, 0.25, 0.0049]], "relaxed_in": "r²SCAN", "starting_structure": "a calculated one from the Alexandria database"}, "ground_state": {"method": "r²SCAN", "program": "dft", "energy_above_hull_meV_per_atom": 35, "magnetic_order": "antiferromagnetic", "kind_of_order_is_decided_in_this_method": false}, "notes_on_the_results": {"notes": ["The zone's boundary is listed only where a wave doubles the cell. The softest mode there has 52% of its kinetic energy on S, 32% on Cr and 14% on Ti, and moves the atoms mostly along b.", "It's calculated as a metal, without LO–TO splitting, so if the real crystal has a gap, the top of each band of modes may be too low.", "The forces are those of its calculated antiferromagnetic order at 0 K.", "The remaining notes are on the crystal's structure and ground state.", "The magnetic order is undecided, since the lowest states are too close to rank with confidence.", "In its magnetic order, a distortion strains the crystal by up to 0.3% and shifts atoms by up to 0.04 Å, which is averaged out in the structure that is given.", "Calculated moments can open a gap as narrow as this crystal's in one that is really a metal, as r²SCAN's do in TaSe₂, though a real gap may also be wider."]}, "run_times": {"this_property": ["r²SCAN single point, 210 runs (spin-polarised): from 44 s (28 atoms, 96 k-points) to 9.1 min (56 atoms, 48 k-points) on 16 vCPUs, summing to 11 h.", "phonopy, phonon spectrum and thermal properties from given force constants (14 atoms): 2 s on 4 vCPUs (Intel Xeon).", "phonopy, phonon density of states from given force constants (14 atoms): 1 s on 4 vCPUs (Intel Xeon).", "phonopy, phonon dispersion from given force constants (14 atoms): 2 s on 4 vCPUs (Intel Xeon).", "Together these used 174 vCPU-hours."]}}